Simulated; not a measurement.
{"material": "amorphous Sc₀.₇Si₀.₃O₁N₀.₄₃ on GaN", "family": "amorphous insulators on GaN and silicon carbide", "design": {"channel": "GaN", "host": "Sc", "guest": "Si", "share": 0.3, "nitrogen": 0.3}, "what": "one cell of amorphous Sc₀.₇Si₀.₃O₁N₀.₄₃", "formula": "Sc32N20O46Si14", "method": "Quenched from the melt with the learned potential PET-MAD, which also gave the vibrations, and relaxed with its cell in r²SCAN (our DFT code). The gap with vibrations is from one snapshot, so its difference from the gap at rest is noisy. A gap is at Γ. It passes over one filled level for every 20 anions, and up to as many empty ones that are spread over fewer than ten atoms. The optical permittivity is from r²SCAN in VASP.", "check_against_measurements": {"summary": "Barriers for holes were compared with 18 photoemission values from three groups, mostly of simple oxides on GaN. A change of insulator within one group's values was 0.63 eV off, against 1.03 eV for predicting no change, but among the metal oxides alone it was hardly better than predicting no change. Barriers for electrons failed the same check (1.6 eV off, no better than no change), and oxynitrides, the interface's own dipole and the other properties are unchecked.", "properties": {"barrier for holes": {"bar": "missed, with an error in a change of 0.63 eV, where 0.5 was allowed and predicting no change gives 1.03", "least_change_taken_as_resolved": "0.65 eV"}}, "failed": {"barrier for electrons": "an error in a change of 1.63 eV, against a bar of 0.50 and 1.60 for predicting no change"}}, "known_limit": "Against 12 measured cases on GaN and SiC, ten of this method's conduction edges were within about 0.8 eV, as often high as low. MgO's was about 3 eV too low, and that of an oxide of Al and Ti 1.5 eV too high. So a change in the barrier for electrons between insulators was no better than predicting none.", "caveats": ["By our own rule, a cell is partly crystallised if its cations' strongest Bragg peak is over half a perfect crystal's. Glassy ones have 0.15 to 0.4 of it, and some lie between.", "The hybrid's gaps of these glasses can miss those of real films by about 2 eV either way. Silica's is 9.9 eV against a measured 8.9 (Afanas'ev and Stesmans, 2000), and MgO's barriers on GaN are 2.3 eV for holes and 0.1 for electrons, against a measured 1.2 and 2.8 (Supardan and colleagues, 2019)."], "quench_ps": 14.1, "partly_crystallised": false, "gap_ev": {"r2scan": 3.46, "hse06": 4.353, "dielectric_dependent_pbe0": 5.062, "dielectric_dependent_pbe0_with_vibrations": 4.664}, "cations": {"Sc": {"anions_around": 5.344, "median_bond_angstrom": 2.13}, "Si": {"anions_around": 4.0, "median_bond_angstrom": 1.678}}, "largest_force_left_ev_angstrom": 0.053, "structure_from_learned_potential": {"lattice_angstrom": [[11.384, 0.0, 0.0], [0.0, 11.384, 0.0], [0.0, 0.0, 11.384]], "sites_fractional": [["O", 0.8327, 0.9436, 0.9566], ["O", 0.1204, 0.5142, 0.3938], ["O", 0.6881, 0.59, 0.6796], ["N", 0.6301, 0.4228, 0.5118], ["Sc", 0.0969, 0.4938, 0.5638], ["Sc", 0.1117, 0.8722, 0.8555], ["Sc", 0.8517, 0.3955, 0.5954], ["Sc", 0.8906, 0.5805, 0.1409], ["N", 0.2283, 0.7157, 0.8691], ["Si", 0.618, 0.5652, 0.5546], ["N", 0.9488, 0.2597, 0.1443], ["Sc", 0.3807, 0.2027, 0.7018], ["Si", 0.1568, 0.019, 0.6205], ["N", 0.8224, 0.187, 0.9047], ["O", 0.6634, 0.0511, 0.5186], ["Si", 0.7619, 0.3001, 0.8185], ["Sc", 0.6154, 0.7068, 0.785], ["O", 0.7845, 0.7392, 0.8438], ["N", 0.4235, 0.003, 0.2594], ["Sc", 0.5583, 0.0055, 0.3835], ["O", 0.2614, 0.1056, 0.3759], ["Sc", 0.6998, 0.7482, 0.2447], ["O", 0.0689, 0.031, 0.5116], ["Sc", 0.6639, 0.233, 0.5159], ["O", 0.8393, 0.6141, 0.3041], ["N", 0.348, 0.5398, 0.3042], ["Sc", 0.1795, 0.659, 0.3115], ["Si", 0.2141, 0.9951, 0.0488], ["O", 0.4334, 0.0354, 0.721], ["O", 0.7753, 0.4374, 0.1594], ["O", 0.392, 0.4034, 0.696], ["O", 0.5909, 0.219, 0.126], ["O", 0.8541, 0.4117, 0.8019], ["Sc", 0.979, 0.9294, 0.4086], ["O", 0.3246, 0.7696, 0.3208], ["N", 0.8224, 0.3322, 0.4271], ["N", 0.4459, 0.5885, 0.8182], ["O", 0.8612, 0.8439, 0.5041], ["O", 0.7385, 0.2673, 0.6822], ["Sc", 0.3084, 0.28, 0.0482], ["Sc", 0.9166, 0.6341, 0.7516], ["Sc", 0.7517, 0.2905, 0.0766], ["O", 0.2578, 0.9216, 0.585], ["Si", 0.1578, 0.6522, 0.7519], ["O", 0.0719, 0.9879, 0.0159], ["N", 0.2493, 0.1173, 0.1187], ["O", 0.2875, 0.3259, 0.4699], ["O", 0.6256, 0.0492, 0.9238], ["Sc", 0.2394, 0.4038, 0.308], ["O", 0.0586, 0.7537, 0.7166], ["Sc", 0.721, 0.4632, 0.3417], ["Sc", 0.4818, 0.3995, 0.8749], ["Si", 0.0478, 0.3451, 0.0751], ["O", 0.5633, 0.4123, 0.2569], ["N", 0.6791, 0.9397, 0.2607], ["O", 0.9933, 0.4679, 0.0235], ["O", 0.2264, 0.8748, 0.1265], ["Sc", 0.2852, 0.9152, 0.3999], ["Sc", 0.4573, 0.5456, 0.1624], ["O", 0.4477, 0.8126, 0.8326], ["Si", 0.8466, 0.7927, 0.9672], ["Sc", 0.4506, 0.9877, 0.8917], ["O", 0.4919, 0.9211, 0.0463], ["Sc", 0.8425, 0.6721, 0.4691], ["O", 0.5794, 0.1962, 0.3525], ["N", 0.9271, 0.5652, 0.5848], ["O", 0.0826, 0.266, 0.9551], ["Si", 0.2073, 0.2075, 0.4655], ["O", 0.6546, 0.349, 0.9017], ["N", 0.076, 0.6537, 0.1651], ["N", 0.4671, 0.5862, 0.5663], ["Sc", 0.0245, 0.3741, 0.8157], ["Sc", 0.9553, 0.1252, 0.0205], ["O", 0.9177, 0.9105, 0.2296], ["O", 0.3899, 0.6828, 0.0369], ["Sc", 0.433, 0.8821, 0.6431], ["O", 0.458, 0.8774, 0.47], ["O", 0.2735, 0.9731, 0.9209], ["O", 0.3898, 0.2406, 0.8793], ["Sc", 0.4626, 0.6794, 0.3921], ["Sc", 0.4521, 0.3932, 0.5148], ["Si", 0.7608, 0.0455, 0.8767], ["Sc", 0.0488, 0.8258, 0.1433], ["Sc", 0.7374, 0.9276, 0.6065], ["Sc", 0.9352, 0.2411, 0.3314], ["N", 0.6632, 0.6499, 0.4395], ["N", 0.3788, 0.2626, 0.2316], ["N", 0.2422, 0.5935, 0.6463], ["Si", 0.3333, 0.1187, 0.2418], ["Sc", 0.4093, 0.8209, 0.1629], ["O", 0.0267, 0.3493, 0.6423], ["N", 0.7907, 0.7262, 0.0869], ["Sc", 0.6027, 0.0333, 0.1146], ["N", 0.5339, 0.6987, 0.2262], ["N", 0.0691, 0.5443, 0.8093], ["O", 0.1127, 0.832, 0.354], ["O", 0.4926, 0.2327, 0.5786], ["Sc", 0.1053, 0.6174, 0.9898], ["Si", 0.3749, 0.6986, 0.8959], ["O", 0.7916, 0.0934, 0.1302], ["O", 0.8696, 0.0771, 0.3543], ["O", 0.605, 0.8288, 0.6658], ["Si", 0.5269, 0.275, 0.2442], ["O", 0.4151, 0.4246, 0.0289], ["O", 0.7843, 0.0096, 0.7445], ["Si", 0.3809, 0.5515, 0.684], ["Si", 0.8107, 0.0059, 0.2435], ["O", 0.1019, 0.0086, 0.7469], ["O", 0.2238, 0.1542, 0.6022], ["O", 0.1749, 0.375, 0.1352], ["O", 0.0949, 0.2573, 0.3981], ["N", 0.9954, 0.7636, 0.9587]]}, "structure_after_r2scan": {"lattice_angstrom": [[11.323, -0.012, -0.047], [-0.012, 11.28, 0.19], [-0.047, 0.19, 11.543]], "sites_fractional": [["O", 0.827, 0.9436, 0.9532], ["O", 0.1249, 0.5104, 0.3938], ["O", 0.6895, 0.5955, 0.676], ["N", 0.6405, 0.4253, 0.5146], ["Sc", 0.0962, 0.4991, 0.5619], ["Sc", 0.1096, 0.8732, 0.8491], ["Sc", 0.8526, 0.3928, 0.5919], ["Sc", 0.8901, 0.5785, 0.1461], ["N", 0.226, 0.7165, 0.8642], ["Si", 0.6197, 0.5689, 0.5523], ["N", 0.9494, 0.2606, 0.1456], ["Sc", 0.3798, 0.2038, 0.7088], ["Si", 0.16, 0.019, 0.6214], ["N", 0.825, 0.191, 0.9049], ["O", 0.6675, 0.048, 0.5149], ["Si", 0.763, 0.3054, 0.819], ["Sc", 0.6118, 0.7049, 0.782], ["O", 0.779, 0.7344, 0.8469], ["N", 0.4474, 0.0143, 0.233], ["Sc", 0.555, 0.0089, 0.3831], ["O", 0.2785, 0.0921, 0.3712], ["Sc", 0.6984, 0.7483, 0.2455], ["O", 0.0887, 0.024, 0.4999], ["Sc", 0.6685, 0.2271, 0.5224], ["O", 0.8382, 0.6123, 0.3058], ["N", 0.3414, 0.5466, 0.2916], ["Sc", 0.1788, 0.6597, 0.3061], ["Si", 0.2089, 0.9927, 0.0489], ["O", 0.4329, 0.0369, 0.729], ["O", 0.7719, 0.4353, 0.1652], ["O", 0.3844, 0.4024, 0.6938], ["O", 0.6013, 0.2228, 0.1439], ["O", 0.8554, 0.4193, 0.7985], ["Sc", 0.9794, 0.9243, 0.4134], ["O", 0.3247, 0.7779, 0.3253], ["N", 0.8271, 0.327, 0.4283], ["N", 0.4414, 0.5879, 0.8126], ["O", 0.8616, 0.8439, 0.5124], ["O", 0.744, 0.2688, 0.6855], ["Sc", 0.3007, 0.282, 0.045], ["Sc", 0.9082, 0.6239, 0.7508], ["Sc", 0.7542, 0.2911, 0.0808], ["O", 0.2544, 0.9109, 0.6057], ["Si", 0.1543, 0.6538, 0.7496], ["O", 0.0674, 0.9885, 0.0102], ["N", 0.2441, 0.1142, 0.1184], ["O", 0.3094, 0.3142, 0.4553], ["O", 0.6215, 0.0625, 0.9282], ["Sc", 0.2398, 0.4018, 0.3036], ["O", 0.0516, 0.7539, 0.7162], ["Sc", 0.7206, 0.4626, 0.3432], ["Sc", 0.4783, 0.3991, 0.8746], ["Si", 0.0456, 0.3495, 0.0746], ["O", 0.5574, 0.4183, 0.2638], ["N", 0.6828, 0.9385, 0.2677], ["O", 0.9845, 0.4719, 0.0242], ["O", 0.2169, 0.8707, 0.1298], ["Sc", 0.2647, 0.9035, 0.4218], ["Sc", 0.4543, 0.5461, 0.1557], ["O", 0.4498, 0.812, 0.8317], ["Si", 0.8435, 0.7928, 0.963], ["Sc", 0.4528, 0.9839, 0.8968], ["O", 0.5063, 0.9055, 0.0429], ["Sc", 0.8428, 0.6748, 0.4668], ["O", 0.5636, 0.2054, 0.3693], ["N", 0.9251, 0.5657, 0.5834], ["O", 0.0859, 0.2723, 0.9592], ["Si", 0.2247, 0.1977, 0.4549], ["O", 0.6546, 0.3536, 0.8981], ["N", 0.072, 0.6528, 0.1605], ["N", 0.467, 0.5822, 0.563], ["Sc", 0.0258, 0.3703, 0.8118], ["Sc", 0.9532, 0.126, 0.0246], ["O", 0.9236, 0.9091, 0.2382], ["O", 0.3886, 0.6815, 0.031], ["Sc", 0.4351, 0.8896, 0.6465], ["O", 0.4449, 0.8982, 0.4744], ["O", 0.2739, 0.9697, 0.9265], ["O", 0.3831, 0.2427, 0.8822], ["Sc", 0.4573, 0.6709, 0.3837], ["Sc", 0.4619, 0.3872, 0.5217], ["Si", 0.7553, 0.0521, 0.8788], ["Sc", 0.0307, 0.8233, 0.1278], ["Sc", 0.7403, 0.928, 0.6122], ["Sc", 0.9425, 0.2417, 0.3325], ["N", 0.6613, 0.6555, 0.4358], ["N", 0.3769, 0.2637, 0.2222], ["N", 0.2387, 0.5994, 0.6443], ["Si", 0.3395, 0.1159, 0.2324], ["Sc", 0.4051, 0.8224, 0.1587], ["O", 0.0307, 0.3498, 0.6415], ["N", 0.8018, 0.7323, 0.0917], ["Sc", 0.5994, 0.0301, 0.1197], ["N", 0.5314, 0.6988, 0.2228], ["N", 0.0687, 0.542, 0.8096], ["O", 0.1083, 0.8118, 0.3824], ["O", 0.5053, 0.2344, 0.6003], ["Sc", 0.1026, 0.6168, 0.9879], ["Si", 0.3727, 0.6974, 0.8913], ["O", 0.7969, 0.0897, 0.1298], ["O", 0.8749, 0.0775, 0.3537], ["O", 0.604, 0.8288, 0.662], ["Si", 0.524, 0.279, 0.25], ["O", 0.4141, 0.4247, 0.0256], ["O", 0.7694, 0.0179, 0.7474], ["Si", 0.3773, 0.552, 0.6791], ["Si", 0.8144, 0.005, 0.2468], ["O", 0.095, 0.0173, 0.7412], ["O", 0.2347, 0.1494, 0.5943], ["O", 0.1727, 0.3835, 0.1325], ["O", 0.111, 0.2514, 0.3884], ["N", 0.9934, 0.7657, 0.952]]}, "run_times": ["r²SCAN and HSE06 on the channel's crystal in our DFT code (4 atoms): 11 s on 16 vCPUs (Intel Xeon).", "melt, quench and vibrations of the glass with PET-MAD, 6 runs (112 atoms): 2,162 to 3,816 s each on 4 vCPUs (AMD EPYC).", "r²SCAN relaxation of the glass in our DFT code, 6 runs (112 atoms): 128 to 988 s each on 16 vCPUs (AMD EPYC, Intel Xeon).", "levels of the glass in our DFT code, once with HSE06 and twice with dielectric-dependent PBE0, 6 runs (112 atoms): 221 to 437 s each on 16 vCPUs (AMD EPYC).", "melt and quench of the insulator on the channel with PET-MAD, 10 runs (298 atoms): 1,197 to 2,655 s each on 16 vCPUs (AMD EPYC, Intel Xeon).", "r²SCAN relaxation of the stack in our DFT code, 10 runs (388 atoms): 313 to 947 s each on 16 vCPUs (AMD EPYC, Intel Xeon)."]}